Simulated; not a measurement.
{"material": "amorphous SiO₂/largely crystalline HfO₂ with an oxide layer of 50% Sr and 50% V", "family": "dipole layers between amorphous silica and largely crystalline hafnia", "design": {"dopant": "V", "codopant": "Sr", "share": 50}, "added_cations_1e14_per_cm2": {"Sr": 3.63, "V": 3.63}, "method": "Learned potentials made this structure. NEP89 quenched the two films, and PET-MAD relaxed them, and then, with every mass set to 25 u, melted the middle of the stack at 5000 K, held it at 3200 K for 4.5 ps, cooled it to 1400 K in 9 ps and then to 100 K, and relaxed it. r²SCAN at 500 eV (PAW, Γ point, dipole correction) then relaxed it for up to 12 steps, towards 0.12 eV/Å. Atoms tagged 0 stayed where the potentials put them, and those tagged 2 moved as one body. The undoped stacks' and crystalline oxides' values were calculated beforehand in the DFT code, with the same PAW files. A threshold shift is the vacuum step of a blank, which is the same stack with a layer of HfO₂, less this stack's.", "check_against_measurements": "This method missed its check: for six elements, differences between mean shifts were 0.32 V off, where 0.25 was allowed and predicting no change gives 0.44. That supports a large change's direction, and not its size. The other quantities are unchecked. Measured with Sr alone, in other stacks: the most negative of five caps of unknown dose (Kirsch et al., Applied Physics Letters, 2008), whose shifts were 0.25 to 0.6 V in size (Sivasubramani et al., VLSI Symposium 2007). No measured shift was compared for V.", "limits": "There is no silicon channel, gate metal or fixed charge, and the layer was put at the interface by hand. The potentials have no explicit long-range electrostatics. PET-MAD's energies favour large dipoles more than r²SCAN's do, so it probably exaggerates differences between layers. The slab's free faces can set its gap. The melt's height is fixed by an assumed volume for each oxide, which the added thickness mostly repeats.", "note": "This is one small glass. Its step scatters from glass to glass by 0.6 to 1.2 V, depending on the layer, so only the mean of many is a prediction. A state's shares are as the DFT code divides it among the atoms, and another division would give other shares.", "zero_of_the_shifts": "The blank only adds HfO₂ to HfO₂, which should shift nothing, yet its vacuum step lies 0.26 ± 0.05 V from that of the stack with no layer, for an unknown cause. So the zero of these shifts is unsure by about that much, and those from the blank were mostly more negative than the measured ones.", "threshold_shift_of_all_cells_V": {"mean": -0.648, "standard_error": 0.08, "cells": 126, "mean_from_the_stack_with_no_layer": -0.387}, "r2SCAN": {"vacuum_step_hafnia_less_silica_eV": 0.024, "slab_gap_eV": 2.076, "highest_filled_state_shares": {"Si": 0.0, "O": 0.95, "Hf": 0.05, "Sr": 0.0, "V": 0.0}, "lowest_empty_state_shares": {"Si": 0.0, "O": 0.26, "Hf": 0.03, "Sr": 0.0, "V": 0.71}, "threshold_shift_V": -0.985, "largest_force_left_eV_per_angstrom": 0.418, "dopants": {"Sr": {"effective_coordination_number": 6.14, "oxygen_bond_angstrom": 2.577, "share_of_its_oxygens_on_Si": 0.38, "share_of_its_oxygens_on_Hf": 0.48}, "V": {"effective_coordination_number": 3.79, "oxygen_bond_angstrom": 1.721, "share_of_its_oxygens_on_Si": 0.06, "share_of_its_oxygens_on_Hf": 0.69}}, "Si_O_Si_bridges": 45, "oxygens_on_one_Si": 6, "O_O_bonds": 0}, "structure_from_the_learned_potentials": {"cell_angstrom": [10.5, 10.5, 30.0], "elements": "Si O Si O O Si Si O Si O O O O Si O Si O O O O Si O Si O O Si Si Si O O O O Si O O Si O O O Si O O O Si O Si O O O O O O O Si Si O O O O O O O Si Si Si O Si O O Si O O Hf Hf Hf Hf Hf O O O Hf Hf O Hf Hf O O O O O O Hf O O O O O O Hf Hf O Hf O O O O O O Hf O O O Hf O Hf O Hf Hf O O O O O Hf O Hf O O O O O Hf Hf O Hf Hf O O O O O O O O Sr O O O O V O Sr V O O O V O V Sr O O O O O Sr", "tags": "1111001010010000000001011110000101010010101000101011001100011111111100112221222221112211211212121111121211121212221211212212121212211221211121221111111111111111111111", "positions_angstrom": [[6.871, 4.763, 9.314], [4.278, 2.979, 12.133], [1.487, 0.42, 12.153], [1.075, 9.471, 12.856], [0.617, 8.298, 5.976], [5.634, 7.336, 8.657], [4.697, 4.454, 11.544], [6.863, 6.361, 9.107], [1.464, 8.143, 12.034], [8.092, 10.269, 8.053], [0.619, 5.64, 6.112], [5.051, 7.876, 10.047], [3.835, 1.949, 5.486], [0.667, 4.243, 6.942], [4.625, 6.351, 7.831], [8.202, 0.136, 6.458], [4.425, 3.103, 7.728], [7.179, 9.641, 5.646], [0.771, 4.534, 8.541], [8.822, 2.155, 8.687], [4.677, 1.736, 8.566], [5.377, 4.342, 10.014], [8.435, 2.931, 7.32], [2.86, 9.029, 9.276], [5.985, 4.913, 12.423], [1.756, 5.327, 12.294], [4.254, 1.479, 11.51], [1.352, 7.004, 6.572], [7.817, 1.752, 6.335], [5.42, 7.312, 5.485], [9.778, 3.491, 6.62], [0.731, 8.276, 10.537], [3.579, 0.453, 6.129], [7.593, 2.691, 12.34], [2.006, 3.444, 6.51], [3.456, 7.833, 10.196], [9.753, 10.49, 5.978], [1.272, 7.04, 8.206], [3.064, 8.181, 11.721], [5.799, 8.831, 6.051], [0.787, 1.544, 12.962], [2.869, 7.014, 6.024], [3.132, 0.661, 12.326], [7.788, 0.97, 9.101], [6.238, 1.427, 8.89], [0.658, 9.84, 6.474], [7.896, 4.522, 10.581], [2.009, 0.063, 5.92], [0.957, 5.339, 10.84], [0.725, 9.852, 8.083], [8.068, 0.62, 10.646], [5.712, 0.826, 11.703], [3.978, 0.544, 7.707], [3.627, 3.347, 6.332], [8.126, 5.403, 14.966], [1.23, 0.284, 10.536], [5.976, 8.555, 7.644], [4.214, 4.76, 5.733], [7.401, 4.099, 7.843], [1.42, 4.201, 13.337], [6.893, 4.472, 15.47], [3.886, 1.691, 9.967], [7.468, 4.331, 12.147], [1.431, 5.827, 9.35], [7.276, 1.125, 11.953], [3.406, 5.32, 11.976], [1.325, 9.498, 9.536], [9.546, 4.923, 15.677], [4.566, 9.791, 5.568], [4.319, 6.324, 6.228], [9.49, 0.366, 17.113], [2.936, 6.359, 9.748], [6.823, 4.39, 22.983], [9.41, 2.637, 24.082], [4.16, 9.639, 24.075], [3.625, 4.601, 17.92], [9.412, 9.636, 24.079], [8.263, 0.89, 24.507], [5.414, 6.138, 22.499], [2.692, 6.139, 22.694], [1.576, 4.39, 22.986], [5.392, 6.391, 20.425], [3.663, 3.011, 19.57], [1.649, 2.628, 19.76], [9.409, 6.135, 24.081], [5.454, 4.392, 24.458], [9.546, 5.124, 19.008], [1.443, 9.242, 18.69], [0.203, 7.892, 24.448], [6.719, 7.984, 20.926], [0.464, 2.48, 16.021], [1.576, 7.89, 22.978], [6.874, 6.527, 18.916], [8.262, 4.39, 24.51], [1.222, 6.452, 18.562], [0.203, 4.385, 24.456], [1.72, 3.91, 17.991], [3.802, 9.127, 17.453], [2.789, 7.645, 18.697], [5.615, 2.5, 20.013], [9.004, 10.09, 19.6], [6.825, 7.884, 22.98], [6.276, 4.515, 20.746], [2.689, 2.642, 22.698], [7.857, 2.835, 20.014], [1.345, 0.838, 20.757], [6.68, 9.641, 15.505], [0.165, 2.632, 22.5], [7.626, 4.585, 19.052], [7.944, 6.136, 22.688], [6.691, 9.278, 18.732], [5.41, 2.648, 22.499], [6.826, 0.89, 22.98], [2.689, 9.64, 22.686], [0.39, 9.546, 20.298], [5.452, 0.891, 24.447], [6.069, 2.924, 16.5], [5.567, 9.631, 20.389], [8.263, 7.882, 24.507], [1.124, 10.394, 15.7], [7.938, 2.641, 22.693], [3.013, 7.893, 24.505], [1.276, 4.344, 20.79], [4.16, 2.641, 24.084], [3.715, 5.767, 19.655], [1.574, 0.889, 22.98], [4.425, 1.138, 16.835], [3.013, 0.888, 24.506], [6.504, 0.868, 20.876], [0.162, 9.641, 22.494], [5.454, 7.89, 24.451], [8.401, 1.421, 18.697], [10.267, 4.02, 17.371], [3.012, 4.393, 24.515], [4.161, 6.14, 24.084], [0.357, 6.129, 20.273], [5.412, 9.635, 22.491], [8.739, 8.036, 17.669], [3.73, 6.49, 17.235], [4.207, 3.68, 16.204], [0.168, 6.135, 22.501], [4.227, 8.165, 20.099], [0.203, 0.884, 24.454], [7.936, 9.637, 22.698], [9.269, 8.92, 15.416], [7.776, 0.294, 13.245], [9.422, 7.697, 20.249], [1.468, 7.826, 20.857], [6.457, 1.643, 18.228], [0.594, 0.924, 16.835], [2.013, 1.185, 17.975], [9.828, 2.981, 13.918], [8.152, 8.334, 19.148], [8.278, 3.361, 17.518], [4.311, 0.498, 19.474], [5.728, 4.055, 18.259], [3.578, 0.261, 17.903], [7.683, 1.673, 15.645], [6.758, 0.617, 14.73], [5.9, 7.623, 16.674], [10.321, 2.336, 18.726], [7.856, 6.957, 15.134], [1.223, 6.799, 12.875], [8.402, 4.963, 13.314], [5.378, 1.566, 14.562], [2.884, 2.519, 14.448]]}, "structure_after_r2SCAN": {"cell_angstrom": [10.5, 10.5, 30.0], "elements": "Si O Si O O Si Si O Si O O O O Si O Si O O O O Si O Si O O Si Si Si O O O O Si O O Si O O O Si O O O Si O Si O O O O O O O Si Si O O O O O O O Si Si Si O Si O O Si O O Hf Hf Hf Hf Hf O O O Hf Hf O Hf Hf O O O O O O Hf O O O O O O Hf Hf O Hf O O O O O O Hf O O O Hf O Hf O Hf Hf O O O O O Hf O Hf O O O O O Hf Hf O Hf Hf O O O O O O O O Sr O O O O V O Sr V O O O V O V Sr O O O O O Sr", "tags": "1111001010010000000001011110000101010010101000101011001100011111111100112221222221112211211212121111121211121212221211212212121212211221211121221111111111111111111111", "positions_angstrom": [[6.888, 4.764, 9.317], [4.328, 3.006, 12.147], [1.451, 0.429, 12.151], [1.101, 9.463, 12.862], [0.617, 8.298, 5.976], [5.634, 7.336, 8.657], [4.743, 4.473, 11.552], [6.863, 6.361, 9.107], [1.486, 8.138, 12.036], [8.092, 10.269, 8.053], [0.619, 5.64, 6.112], [5.056, 7.89, 10.038], [3.835, 1.949, 5.486], [0.667, 4.243, 6.942], [4.625, 6.351, 7.831], [8.202, 0.136, 6.458], [4.425, 3.103, 7.728], [7.179, 9.641, 5.646], [0.771, 4.534, 8.541], [8.822, 2.155, 8.687], [4.677, 1.736, 8.566], [5.408, 4.332, 10.012], [8.435, 2.931, 7.32], [2.863, 9.032, 9.262], [6.031, 4.961, 12.404], [1.831, 5.323, 12.289], [4.238, 1.517, 11.515], [1.352, 7.004, 6.572], [7.817, 1.752, 6.335], [5.42, 7.312, 5.485], [9.778, 3.491, 6.62], [0.75, 8.266, 10.538], [3.579, 0.453, 6.129], [7.567, 2.722, 12.31], [2.006, 3.444, 6.51], [3.461, 7.837, 10.185], [9.753, 10.49, 5.978], [1.272, 7.04, 8.206], [3.082, 8.197, 11.707], [5.799, 8.831, 6.051], [0.653, 1.506, 12.918], [2.869, 7.014, 6.024], [3.092, 0.724, 12.326], [7.788, 0.97, 9.101], [6.238, 1.427, 8.89], [0.658, 9.84, 6.474], [7.936, 4.541, 10.558], [2.009, 0.063, 5.92], [1.007, 5.325, 10.84], [0.725, 9.852, 8.083], [8.046, 0.621, 10.642], [5.686, 0.842, 11.712], [3.978, 0.544, 7.707], [3.627, 3.347, 6.332], [8.27, 5.653, 14.865], [1.223, 0.275, 10.529], [5.976, 8.555, 7.644], [4.214, 4.76, 5.733], [7.401, 4.099, 7.843], [1.549, 4.173, 13.311], [6.973, 4.887, 15.471], [3.879, 1.717, 9.964], [7.506, 4.362, 12.128], [1.444, 5.824, 9.35], [7.256, 1.148, 11.949], [3.467, 5.367, 11.937], [1.327, 9.494, 9.537], [9.657, 5.145, 15.596], [4.566, 9.791, 5.568], [4.319, 6.324, 6.228], [9.557, 0.611, 17.005], [2.951, 6.365, 9.721], [6.919, 4.569, 22.873], [9.506, 2.816, 23.972], [4.256, 9.818, 23.965], [3.765, 4.634, 17.81], [9.508, 9.816, 23.969], [8.359, 1.07, 24.397], [5.51, 6.317, 22.389], [2.788, 6.318, 22.584], [1.672, 4.569, 22.876], [5.476, 6.56, 20.33], [3.717, 3.138, 19.509], [1.691, 2.825, 19.702], [9.505, 6.315, 23.971], [5.55, 4.572, 24.348], [9.587, 5.333, 18.978], [1.88, 9.485, 18.644], [0.299, 8.071, 24.338], [6.836, 8.16, 20.789], [0.592, 2.761, 15.98], [1.672, 8.069, 22.868], [6.82, 6.628, 18.762], [8.358, 4.569, 24.4], [1.232, 6.706, 18.431], [0.299, 4.564, 24.346], [1.815, 4.11, 17.931], [4.045, 9.062, 17.43], [2.981, 7.635, 18.567], [5.677, 2.647, 19.902], [9.234, 10.32, 19.485], [6.921, 8.064, 22.87], [6.366, 4.687, 20.661], [2.785, 2.821, 22.588], [7.843, 2.974, 19.871], [1.458, 1.014, 20.694], [7.1, 9.877, 15.681], [0.261, 2.811, 22.39], [7.67, 4.786, 18.975], [8.04, 6.315, 22.578], [6.849, 9.518, 18.678], [5.506, 2.827, 22.389], [6.922, 1.069, 22.87], [2.785, 9.82, 22.577], [0.609, 9.734, 20.216], [5.548, 1.07, 24.337], [6.321, 3.171, 16.372], [5.605, 9.787, 20.275], [8.359, 8.062, 24.397], [1.252, 10.65, 15.679], [8.034, 2.821, 22.583], [3.109, 8.073, 24.395], [1.365, 4.572, 20.692], [4.256, 2.82, 23.974], [3.816, 5.886, 19.513], [1.67, 1.069, 22.87], [3.845, 1.009, 16.625], [3.109, 1.067, 24.396], [6.566, 1.017, 20.742], [0.258, 9.82, 22.384], [5.55, 8.069, 24.341], [8.456, 1.61, 18.56], [10.372, 4.288, 17.334], [3.108, 4.572, 24.405], [4.257, 6.319, 23.974], [0.424, 6.332, 20.185], [5.508, 9.815, 22.382], [8.874, 8.23, 17.65], [3.829, 6.482, 17.074], [4.383, 3.694, 16.121], [0.264, 6.314, 22.391], [4.305, 8.275, 20.065], [0.299, 1.064, 24.344], [8.032, 9.816, 22.588], [9.559, 9.068, 15.414], [7.766, 0.301, 13.217], [9.545, 7.945, 20.225], [1.578, 7.998, 20.752], [6.541, 1.747, 17.943], [0.661, 1.205, 16.784], [1.87, 1.349, 18.059], [9.933, 3.124, 13.9], [8.342, 8.681, 19.118], [8.343, 3.595, 17.414], [4.37, 0.618, 19.295], [5.821, 4.126, 18.193], [3.4, 0.122, 17.9], [7.938, 2.032, 15.389], [7.0, 0.765, 14.79], [6.085, 7.731, 16.56], [10.326, 2.633, 18.672], [8.089, 7.223, 14.908], [1.274, 6.786, 12.865], [8.458, 5.032, 13.254], [5.531, 1.577, 14.763], [2.995, 2.428, 14.579]]}, "run_times": ["melt and quench of 2 cells with the learned potential PET-MAD, 64 runs (166 atoms): 2,007 to 5,670 s each on 4 vCPUs (AMD EPYC, Intel Xeon).", "r²SCAN relaxation, 128 runs (166 atoms): 115 to 1,144 s each on 16 vCPUs (AMD EPYC, Intel Xeon).", "HSE06 single point, 4 runs (166 atoms): 723 to 1,045 s each on 16 vCPUs (AMD EPYC, Intel Xeon)."]}